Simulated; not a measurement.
{"formula": "Ge2Te2S", "space_group": "Cmc2_1", "property": "phonon spectrum", "method": {"name": "harmonic phonons by finite displacements in r²SCAN+rVV10", "program": "Our DFT code for the forces and phonopy 4.13 for the interpolation, with our own scripts for the force constants and sums", "known_error": "In our tests of r²SCAN, 11 of 136 crystals with a measured structure had an imaginary mode, and in 7 crystals whose lowest mode was at 20i to 73i cm⁻¹, VASP's lay within 9 cm⁻¹ of it."}, "notes": ["The force constants are from frozen waves at 6 distinct wavevectors, on a superlattice that is at least 7 Å across.", "The electrons are smeared by 0.15 eV, which weakens any anomaly that comes from the Fermi surface.", "The zone's boundary is listed only where a wave doubles the cell.", "In a metal an imaginary mode can depend on the functional: in our test on a compound without moments, one of about 70i cm⁻¹ in r²SCAN was a real 75 in PBEsol.", "The k-points can move a metal's low modes far: in our tests a denser mesh raised one by half in one metal, and made a large imaginary one real in another.", "The dispersion's lines are in the reciprocal axes of the conventional cell, and run from Γ up to the wave that doubles the primitive cell. A point with * is interpolated, which is least sure for the lowest branches, and can make a real mode imaginary. On a superlattice under 10 Å across, a low mode with * can be off by half or more, as one was in our test of HfVGe.", "A negative frequency is an imaginary one.", "Wavevectors q are in the reciprocal axes of the conventional cell. After ≡ comes the shortest equivalent one.", "The values leave out spin–orbit coupling."], "caution": "Some of these results are doubtful; see the notes after them.", "structure": {"cell": {"a": 3.871, "b": 22.882, "c": 5.78}, "sites": [["Ge", "4a", 0, 0.1069, 0], ["Ge", "4a", 0, 0.3098, 0.083], ["Te", "4a", 0, 0.2991, 0.6014], ["Te", "4a", 0, 0.485, 0.4793], ["S", "4a", 0, 0.1199, 0.5978]], "relaxed_in": "r²SCAN+rVV10", "starting_structure": "a calculated one from the Alexandria database"}, "values": {"has_imaginary_modes": true, "most_imaginary_frequency_cm-1": -40, "most_imaginary_at": "q = (1, 0, 0) ≡ (0, 1, 0)", "highest_frequency_cm-1": 304, "optical_frequencies_at_gamma_cm-1": [-40, 35, 35, 43, 47, 59, 59, 78, 79, 86, 87, 88, 98, 98, 100, 118, 126, 126, 127, 140, 145, 159, 184, 237, 244, 287, 287], "frequencies_at_zone_boundary_cm-1": {"q = (1, 0, 0) ≡ (0, 1, 0)": [-40, 16, 19, 32, 34, 36, 45, 45, 48, 56, 80, 80, 84, 87, 89, 90, 100, 100, 122, 126, 127, 127, 145, 148, 162, 180, 239, 242, 285, 289], "q = (0, 0, 1/2)": [33, 33, 40, 40, 57, 57, 61, 61, 86, 86, 86, 86, 95, 95, 106, 106, 113, 113, 123, 123, 140, 140, 174, 174, 178, 178, 244, 244, 303, 303], "q = (1/2, 1/2, 0)": [34, 45, 47, 49, 61, 63, 65, 68, 71, 74, 81, 82, 98, 100, 100, 101, 106, 108, 122, 126, 134, 134, 150, 152, 183, 188, 208, 212, 284, 286], "q = (1, 0, 1/2) ≡ (0, 1, 1/2)": [35, 35, 41, 41, 55, 55, 59, 59, 84, 84, 87, 87, 98, 98, 105, 105, 116, 116, 126, 126, 139, 139, 173, 173, 179, 179, 243, 243, 304, 304], "q = (1/2, 1/2, 1/2)": [45, 45, 66, 66, 74, 74, 82, 82, 95, 95, 101, 101, 106, 106, 110, 110, 114, 114, 128, 128, 144, 144, 162, 162, 194, 194, 212, 212, 301, 301]}, "dispersion_cm-1": {"(ζ, 0, 0)": {"ζ = 0": [-40, 0, 0, 0, 35, 35, 43, 47, 59, 59, 78, 79, 87, 87, 88, 98, 98, 100, 118, 126, 126, 127, 140, 145, 159, 184, 237, 244, 287, 287], "ζ = 1/2*": [34, 44, 46, 49, 62, 63, 65, 66, 71, 75, 81, 82, 98, 99, 101, 101, 107, 108, 122, 126, 134, 134, 149, 152, 183, 188, 209, 211, 284, 286], "ζ = 1": [-40, 16, 19, 32, 34, 36, 45, 45, 48, 56, 80, 80, 84, 87, 89, 90, 100, 100, 122, 126, 127, 127, 145, 148, 162, 180, 239, 242, 285, 289]}, "(0, ζ, 0)": {"ζ = 0": [-40, 0, 0, 0, 35, 35, 43, 47, 59, 59, 78, 79, 87, 87, 88, 98, 98, 100, 118, 126, 126, 127, 140, 145, 159, 184, 237, 244, 287, 287], "ζ = 1/2*": [-40, 11, 13, 22, 34, 35, 44, 46, 56, 58, 78, 81, 86, 87, 89, 93, 99, 100, 120, 127, 127, 127, 142, 147, 160, 182, 238, 243, 286, 289], "ζ = 1": [-40, 16, 19, 32, 34, 36, 45, 45, 48, 56, 80, 80, 84, 87, 89, 90, 100, 100, 122, 126, 127, 127, 145, 148, 162, 180, 239, 242, 285, 289]}, "(0, 0, ζ)": {"ζ = 0": [-40, 0, 0, 0, 35, 35, 43, 47, 59, 59, 78, 79, 87, 87, 88, 98, 98, 100, 118, 126, 126, 127, 140, 145, 159, 184, 237, 244, 287, 287], "ζ = 1/4*": [18, 19, 37, 46, 48, 51, 57, 59, 71, 73, 81, 87, 87, 87, 95, 97, 105, 110, 120, 126, 130, 130, 160, 163, 164, 181, 240, 245, 295, 295], "ζ = 1/2": [33, 33, 40, 40, 57, 57, 61, 61, 86, 86, 86, 86, 95, 95, 106, 106, 113, 113, 123, 123, 140, 140, 174, 174, 178, 178, 244, 244, 303, 303]}}, "density_of_states": {"bin_width_cm-1": 20, "percent_of_modes": [1, 5, 11, 12, 19, 12, 11, 7, 5, 4, 3, 3, 1, 0, 5, 1], "percent_imaginary": 0.4}, "mean_frequency_cm-1": null, "zero_point_energy_meV_per_atom": null, "vibrational_entropy_J_per_K_mol_atoms": null, "isochoric_heat_capacity_J_per_K_mol_atoms": null}, "ground_state": {"method": "r²SCAN+rVV10", "program": "our DFT code", "energy_above_hull_meV_per_atom": 102, "magnetic_order": "none"}, "notes_on_the_results": {"notes": ["The imaginary modes weren't calculated again with more k-points, although too few can make one where the bands are steep.", "There are imaginary modes at 2 of the 6 wavevectors that were calculated. The lowest calculated mode is 40i cm⁻¹ at the zone-boundary point q = (1, 0, 0) ≡ (0, 1, 0). It has 77% of its kinetic energy on Te and 19% on Ge, and moves the atoms mostly along c. Te moves furthest. So the crystal, as calculated, would distort at 0 K, unless zero-point motion prevents it. Heat can make such a structure stable, which harmonic phonons can't show.", "The sums over the modes don't count as values, since they need every mode to be real. With every imaginary mode, which is 0.4% of all, taken as a real one of the same size, the sums over the zone give a mean frequency of 120 cm⁻¹, a zero-point energy of 22.4 meV per atom, and at 298 K an entropy of 43.0 and a heat capacity of 24.1 J/(K·mol of atoms). The lowest gap in the spectrum runs from 194 to 208 cm⁻¹."]}, "run_times": {"this_property": ["Our DFT code, r²SCAN+rVV10 single point, 81 runs: from 16 s (10 atoms, 224 k-points) to 78 s (20 atoms, 112 k-points) on 16 vCPUs (AMD EPYC), summing to 56 min.", "phonopy, phonon spectrum and thermal properties from given force constants (10 atoms): 2 s on 4 vCPUs (Intel Xeon).", "phonopy, phonon density of states from given force constants (10 atoms): 1 s on 4 vCPUs (Intel Xeon).", "phonopy, phonon dispersion from given force constants (10 atoms): 1 s on 4 vCPUs (Intel Xeon).", "Together these used 15 vCPU-hours."]}}